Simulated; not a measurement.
{"formula": "SrLaAgSe3", "space_group": "Pnma", "property": "lattice thermal conductivity", "of": {"temperature_K": 300}, "method": {"name": "the phonons' Boltzmann equation with three-phonon, four-phonon and isotope scattering, and wave-like tunnelling between branches, on forces from r²SCAN+rVV10", "program": "The DFT code, phono3py 4.13 and FourPhonon 1.3, with our own scripts for the force constants", "known_error": "In our test of r²SCAN near 300 K on 44 crystals that are bonded in three dimensions, it lay typically 13% above single crystals' measured values and 50% above polycrystals', and one in ten was off by a factor of 2."}, "notes": ["The crystal is taken as perfectly ordered, and any mixing of its elements on one kind of site, as in a solid solution, would usually lower the conductivity, and greatly if their masses differ widely.", "The conductivity is a mean over directions, for the perfect lattice as it is at 0 K, whether or not that survives to this temperature.", "The force constants were fitted to the forces in 58 randomly displaced supercells, with Born charges found by perturbation theory with r²SCAN.", "The strongest bonds set the cubic forces' share, which says little of a loosely held atom.", "The carriers' medians are weighted by the heat that each mode carries, and that of the free path needn't be the product of the other two. These medians follow whichever modes still carry the heat, so more scattering can raise them.", "Branches are counted from the lowest at each wavevector.", "The phonons' mesh has 325 wavevectors, and a listed mode's share of the heat is that of all its equivalent wavevectors together. The modes nearest Γ also stand for the longer waves that the mesh misses, so their shares, and those of the lowest frequencies, depend on the mesh.", "Tunnelling between branches is in the conductivity, and is left out of the shares of the heat and of the medians.", "An element's sites are numbered in the order in which the structure lists them.", "Wavevectors q are in the reciprocal axes of the conventional cell.", "The remaining notes are on the crystal's structure and ground state.", "r²SCAN+rVV10 puts Cu's and Ag's filled d levels too high, so such a compound's gap is typically 0.6 to 1.1 eV too narrow, and can close."], "structure": {"cell": {"a": 11.133, "b": 4.275, "c": 13.763}, "sites": [["Ag", "4c", 0.2341, 0.25, 0.2263], ["Sr", "4c", 0.2829, 0.25, 0.5032], ["La", "4c", 0.0176, 0.25, 0.7378], ["Se", "4c", 0.0442, 0.25, 0.1124], ["Se", "4c", 0.2614, 0.25, 0.8412], ["Se", "4c", 0.4078, 0.25, 0.0984]], "relaxed_in": "r²SCAN+rVV10", "starting_structure": "a calculated one from the Open Quantum Materials Database"}, "values": {"conductivity_W_per_m_K": 1.2, "conductivity_by_axis_W_per_m_K": {"a": 1.1, "b": 1.8, "c": 0.91}, "isotopically_pure_conductivity_W_per_m_K": 1.3, "conductivity_in_100_nm_grains_W_per_m_K": 0.95, "conductivity_by_axis_within_one_100_nm_grain_W_per_m_K": {"a": 0.84, "b": 1.4, "c": 0.6}, "frequency_below_which_heat_is_carried_in_100_nm_grains_cm-1": {"50%": 41, "90%": 110}, "percent_of_heat_by_the_lowest_three_branches_in_100_nm_grains": 48, "lattice_thermal_diffusivity_mm2_per_s": 0.84, "isochoric_heat_capacity_MJ_per_m3_K": 1.47, "heat_carriers": {"median_free_path_nm": 18, "median_speed_km_per_s": 1.7, "median_lifetime_ps": 9.9, "percent_of_heat_capacity_that_carries_half_the_heat": 0.96}, "frequency_below_which_heat_is_carried_cm-1": {"50%": 32, "90%": 96}, "percent_of_heat_by_frequency_cm-1": {"0 to 20": 23, "20 to 40": 37, "40 to 60": 21, "60 to 80": 6, "80 to 100": 4, "100 to 120": 4, "120 to 140": 2, "over 140": 4}, "percent_of_heat_by_branch": {"1": 18, "2": 19, "3": 23, "4": 5, "5": 4, "6": 3, "7 to 72": 29}, "modes_that_carry_the_most_heat": [{"branch": 3, "at": "q = (0, 0, 1/5)", "equivalent_wavevectors": 2, "frequency_cm-1": 16, "speed_km_per_s": 3.2, "lifetime_ps": 120, "percent_of_heat": 6.5}, {"branch": 3, "at": "q = (0, 1/13, 0)", "equivalent_wavevectors": 2, "frequency_cm-1": 24, "speed_km_per_s": 3.9, "lifetime_ps": 43, "percent_of_heat": 4.6}, {"branch": 2, "at": "q = (0, 1/13, 1/5)", "equivalent_wavevectors": 4, "frequency_cm-1": 15, "speed_km_per_s": 1.9, "lifetime_ps": 72, "percent_of_heat": 3.0}, {"branch": 3, "at": "q = (1/5, 0, 0)", "equivalent_wavevectors": 2, "frequency_cm-1": 21, "speed_km_per_s": 3.2, "lifetime_ps": 36, "percent_of_heat": 2.7}, {"branch": 2, "at": "q = (1/5, 1/13, 1/5)", "equivalent_wavevectors": 8, "frequency_cm-1": 22, "speed_km_per_s": 2.1, "lifetime_ps": 20, "percent_of_heat": 1.8}, {"branch": 1, "at": "q = (1/5, 0, 1/5)", "equivalent_wavevectors": 4, "frequency_cm-1": 14, "speed_km_per_s": 1.7, "lifetime_ps": 54, "percent_of_heat": 1.7}, {"branch": 1, "at": "q = (1/5, 1/13, 1/5)", "equivalent_wavevectors": 8, "frequency_cm-1": 18, "speed_km_per_s": 1.8, "lifetime_ps": 24, "percent_of_heat": 1.7}, {"branch": 3, "at": "q = (1/5, 1/13, 0)", "equivalent_wavevectors": 4, "frequency_cm-1": 30, "speed_km_per_s": 3.2, "lifetime_ps": 13, "percent_of_heat": 1.6}], "heat_capacity_weighted_anharmonic_linewidth_percent_of_frequency": 2.4, "cubic_forces_at_classical_thermal_displacements_percent_of_harmonic": 22, "four_phonon_percent_of_heat_carrying_phonons_scattering": 7, "tunnelling_percent_of_conductivity": 12}, "ground_state": {"method": "r²SCAN+rVV10", "program": "dft", "energy_above_hull_meV_per_atom": 16, "magnetic_order": "none"}, "notes_on_the_results": {"notes": ["The conductivity would be 7% higher without four-phonon scattering, and unchanged in the relaxation-time approximation.", "Our own correction for the longest sound waves, which phono3py's mesh samples poorly, gives 12% of the conductivity.", "The grains' walls are taken to scatter every phonon. The conductivity in grains includes 0.15 W/(m K) of tunnelling, which was calculated again with the walls' scattering added to the modes' widths. The values by axis within one grain include tunnelling.", "Tunnelling isn't calculated again for the mean values without four-phonon scattering and with one isotope of each element, but is held at 0.15 W/(m K).", "By the fitted force constants, the lowest optical mode at Γ is 30 cm⁻¹, moving the atoms mostly along a, with 41% of its kinetic energy on Se (18% on Se3 and 12% on Se2), 28% on La, 20% on Ag and 10% on Sr; and the lowest mode of the waves that double the cell, at q = (0, 0, 1/2), is 20 cm⁻¹, moving the atoms mostly along a, with 41% of its kinetic energy on Se (15% on Se3 and 14% on Se2), 26% on La, 20% on Ag and 13% on Sr. Under 40 cm⁻¹ the fit can be off by tens of cm⁻¹, and can hide a weak instability. A mode can be low because its atoms are heavy, so these shares needn't show which atom is held most loosely.", "A separate calculation of its harmonic spectrum, by frozen waves, found no imaginary mode at its own wavevectors."]}, "run_times": {"this_property": ["Drawing of randomly displaced supercells: 1 s on 4 vCPUs (AMD EPYC).", "r²SCAN+rVV10 single point, 62 runs: from 16 s (96 atoms, 2 k-points) to 7.3 min (120 atoms, 2×2×2 k-mesh) on 16 vCPUs, summing to 58 min.", "r²SCAN DFPT permittivity and Born charges with their ground state (24 atoms, 24 k-points, further k-points of its own for the field's response): 3.4 min on 16 vCPUs (Intel Xeon).", "phono3py and FourPhonon, phonon Boltzmann transport with three-phonon scattering and randomly sampled four-phonon processes, after a fit of force constants to given forces (24 atoms, 325 three-phonon q-points): 5.3 min on 16 vCPUs (Intel Xeon).", "Together these used 18 vCPU-hours."]}}